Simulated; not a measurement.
{"title": "The residual resistivity of Mo2N (fcc metal with ordered N in half of its octahedral holes) with Cl on sites of N, 6.2 for each 100 of all its sites, which is 19% of its N sites", "composition, at.%": {"Mo": 66.7, "N": 27.1, "Cl": 6.2}, "the perfect crystal": "Mo2N (fcc metal with ordered N in half of its octahedral holes), I4_1/amd (141)", "series": ["The residual resistivity of Mo2N (fcc metal with ordered N in half of its octahedral holes) with Cl on sites of N", "The residual resistivity of Mo2N (fcc metal with ordered N in half of its octahedral holes) with defects, about 6 for each 100 of all the crystal's sites", "The residual resistivity of nitrides with Cl on sites of N, about 6 for each 100 of all the crystal's sites"], "method": "The Kubo–Greenwood formula, summed by our own script on the levels and velocities of plane-wave PAW DFT in VASP 6.6.1, in r²SCAN, PBEsol and LDA, all on structures that PBEsol relaxed at 520 eV on 2×2×2 k-points. Each method has one self-consistent run on each cell, on 8 other inequivalent k-points, at 400 eV, with a Gaussian smearing of 0.1 eV and the PBE PAW datasets N, Cl and Mo. The runs have no spin, and no moments were tried. A periodic cell conducts perfectly by itself, so each one's conductivity, as a mean over directions, was summed with an added scattering rate η of 0.1 to 0.5 eV (a Lorentzian's half width), and fitted to 1/(ρ + aη) + cη. The result is the cells' mean ρ, and the extrapolation is our own. The atoms are at rest, so it leaves out phonons, as well as grain boundaries, surfaces, spin–orbit coupling and localisation beyond the cell.", "structures found by": "Three supercells of different shapes each had 128 Mo and 64 N sites. In each, 12 random N atoms were replaced by Cl. Each cell was shaken and relaxed on the learned potential PET-MAD, and PBEsol then relaxed its atoms and its cell. The disorder is frozen in, and wasn't annealed. We didn't calculate whether the crystal would hold so much, or would hold it in this form, so a real film may instead have other defects, clusters or a second phase.", "our tests": "We compared about 680 of our results with about 3 defects for each 100 sites, in PBEsol, with the dilute limit by another method and program, which they needn't match exactly. In hosts with ample carriers, about 530 defects with no spin gave a median of 0.99 times that limit, with four fifths between 0.78 and 1.22 times, and all between 0.3 and 2.5. Another 70 weak scatterers, whose limit is under 5 µΩ·cm, gave 0.8 to 2.3 times, and 34 that were run with spin 0.2 to 1.9. In semimetals and other hosts with few carriers, 46 gave 0.1 to 3.3 times. That leaves out the cases that we call unresolved and ten whose guests lay in another place, and no larger amount was compared. The functionals share these errors, so their spread is no bound on them.", "lab check": "This method narrowly passed its lab check on crystals. r²SCAN (or PBEsol, for three with moments) was off by a factor of 1.32 on average, where our limit for passing is 1.35, against the measured residual resistivities of 21 crystals with 2 to 26% of vacancies or solutes. It gave 0.6 to 1.3 times the measured value, but 3.5 times for one nitride whose perfect crystal is unstable. It put in the right order all ten pairs that differ only in amount, and whose measured values differ by over 20%. None had interstitials or exchanged atoms, and none was of NiAl, TiN, Ru, Mo, Rh or Ir.", "doubts": ["Some of these results are doubtful; see the notes after them."], "results": {"r²SCAN": {"the residual resistivity, in µΩ·cm": 121, "the same from each cell alone, µΩ·cm": [127, 116, 121], "the same from η of 0.2 to 0.6 eV, µΩ·cm": 121, "the same for the perfect crystal, which should give zero, µΩ·cm": 6.6, "states at the Fermi level, per eV and atom": 0.57, "the perfect crystal's states there": 0.51}, "PBEsol": {"the residual resistivity, in µΩ·cm": 115, "the same from each cell alone, µΩ·cm": [121, 111, 113], "the same from η of 0.2 to 0.6 eV, µΩ·cm": 115, "the same for the perfect crystal, which should give zero, µΩ·cm": 7.0, "states at the Fermi level, per eV and atom": 0.62, "the perfect crystal's states there": 0.54}, "LDA": {"the residual resistivity, in µΩ·cm": 114, "the same from each cell alone, µΩ·cm": [120, 110, 112], "the same from η of 0.2 to 0.6 eV, µΩ·cm": 114, "the same for the perfect crystal, which should give zero, µΩ·cm": 7.0, "states at the Fermi level, per eV and atom": 0.63, "the perfect crystal's states there": 0.54}}, "the methods' range, as % of their mean": 6, "the resistivity over the number of defects for each 100 of all the sites, µΩ·cm": {"r²SCAN": 19, "PBEsol": 18, "LDA": 18}, "each element's rough share of the states at the Fermi level within the atoms' spheres, in r²SCAN, %": {"Mo": 96, "N": 4, "Cl": 1}, "the relaxed cells, in PBEsol": {"density, g/cm³": 9.28, "the perfect crystal's density, g/cm³": 9.58, "swelling over the perfect crystal with as many sites, % by volume (unsure by 0.5 points or more)": 5.3, "the largest principal strain of any cell against the perfect crystal, at equal volumes, % (unsure by up to 2 points)": 3.5, "rms move of the atoms from their sites, Å": 0.25, "shortest and typical distance from an atom of the first element to the nearest of the second, Å": {"Cl–Cl": [2.61, 4.12], "Cl–N": [2.54, 2.71], "Cl–Mo": [2.25, 2.31], "N–N": [2.71, 2.82], "N–Mo": [1.97, 2.05], "Mo–Mo": [2.45, 2.7]}}, "the first cell": {"vectors, Å": [[-6.453, -10.617, -4.216], [10.599, -6.343, -4.026], [2.25, -6.392, 12.527]], "atoms, Å": [["N", 2.13, -14.85, -4.09], ["N", 1.97, -12.85, -2.07], ["N", 2.07, -17.1, 6.28], ["N", 4.22, -14.89, 2.25], ["N", 6.38, -14.88, -3.91], ["N", 6.25, -12.76, -2.0], ["N", 6.67, -19.08, 4.62], ["N", -4.41, -12.77, 0.07], ["N", 6.3, -16.98, -2.09], ["N", -2.12, -10.57, -3.99], ["N", -2.16, -8.52, -2.15], ["N", -2.15, -14.87, 4.22], ["N", -2.17, -12.73, 6.13], ["N", -0.02, -10.71, 2.35], ["N", 2.16, -10.5, -4.2], ["N", 2.09, -14.76, 4.06], ["N", 4.28, -12.73, 0.14], ["N", 4.23, -10.63, 2.01], ["N", 6.34, -10.67, -3.91], ["N", 6.43, -8.46, -2.11], ["N", 6.4, -14.83, 4.09], ["N", 6.53, -12.57, 6.14], ["N", 8.48, -12.78, 0.28], ["N", 8.45, -10.67, 2.01], ["N", -2.06, -10.67, 4.26], ["N", 8.44, -14.88, 2.15], ["N", 0.02, -8.36, 0.16], ["N", 0.2, -12.75, 8.46], ["N", 0.2, -10.63, 10.28], ["N", 2.09, -10.63, 4.06], ["N", 2.1, -8.43, 6.32], ["N", 4.23, -8.5, 0.2], ["N", 4.36, -6.4, 2.06], ["N", 4.23, -12.74, 8.42], ["N", 2.18, -4.24, -1.91], ["N", 6.35, -10.67, 3.95], ["N", 6.27, -8.35, 6.25], ["N", 8.51, -8.53, 0.02], ["N", 1.99, -17.01, -2.17], ["N", 6.39, -4.26, -2.17], ["N", 0.04, -4.32, -0.05], ["N", 0.06, -2.06, 2.21], ["N", 0.11, -8.53, 8.46], ["N", 10.62, -12.74, 6.43], ["N", 2.01, -6.36, 4.27], ["N", 2.11, -4.23, 6.08], ["N", 4.24, -4.23, 0.0], ["N", -2.11, -12.76, -2.19], ["N", 4.28, -8.43, 8.22], ["N", -0.01, -14.81, 2.27], ["N", -6.27, -10.67, -4.02], ["N", 4.22, -14.88, -6.02], ["Cl", 2.28, -19.04, 4.39], ["Cl", 4.33, -17.12, 0.7], ["Cl", 6.44, -16.92, 6.64], ["Cl", -0.09, -12.61, -0.4], ["Cl", 2.16, -8.53, -2.49], ["Cl", 2.2, -12.72, 6.66], ["Cl", -0.04, -6.37, 1.86], ["Cl", 8.61, -12.75, 8.57], ["Cl", 10.66, -10.55, 4.94], ["Cl", 4.11, -19.16, 2.39], ["Cl", -2.17, -16.97, 5.82], ["Cl", 6.37, -6.38, 3.84], ["Mo", 2.07, -14.88, -1.98], ["Mo", 4.24, -14.9, -3.93], ["Mo", 4.23, -14.83, 0.05], ["Mo", 2.12, -14.79, 1.95], ["Mo", -0.03, -12.77, -5.81], ["Mo", 4.69, -19.09, 4.77], ["Mo", 2.19, -12.68, -4.21], ["Mo", -0.08, -12.76, -2.68], ["Mo", 4.29, -16.89, 2.97], ["Mo", 6.51, -16.92, 0.0], ["Mo", 6.52, -16.85, 4.2], ["Mo", 4.08, -16.97, 6.17], ["Mo", 6.35, -14.9, -1.8], ["Mo", -2.11, -8.51, 0.0], ["Mo", -2.13, -8.55, 4.05], ["Mo", 6.35, -14.87, 1.99], ["Mo", 4.45, -12.87, -5.78], ["Mo", -1.93, -12.7, 8.38], ["Mo", 6.38, -12.74, -4.12], ["Mo", 4.17, -12.77, -1.97], ["Mo", -4.33, -12.76, 2.17], ["Mo", -2.39, -12.82, -0.06], ["Mo", -2.2, -12.76, 3.96], ["Mo", 6.46, -19.16, 2.52], ["Mo", -2.15, -10.66, -1.9], ["Mo", -0.01, -10.57, -4.11], ["Mo", 0.11, -10.42, 0.21], ["Mo", -2.17, -10.67, 2.11], ["Mo", -2.04, -14.77, 6.5], ["Mo", -0.08, -14.8, 4.36], ["Mo", 0.03, -14.86, 8.24], ["Mo", -4.2, -8.59, -2.0], ["Mo", 0.06, -12.76, 2.3], ["Mo", 2.26, -12.78, 0.1], ["Mo", 2.01, -12.73, 4.04], ["Mo", -0.15, -12.77, 6.31], ["Mo", 1.93, -10.84, -2.0], ["Mo", 4.19, -10.69, -3.56], ["Mo", 4.2, -10.59, -0.13], ["Mo", 2.15, -10.63, 1.97], ["Mo", 2.06, -14.98, 6.17], ["Mo", 4.27, -14.69, 4.44], ["Mo", 4.37, -14.81, 7.74], ["Mo", -0.15, -8.66, -1.97], ["Mo", 4.25, -12.77, 2.28], ["Mo", 6.4, -12.76, 0.11], ["Mo", 6.36, -12.75, 4.06], ["Mo", 4.51, -12.47, 6.25], ["Mo", 6.4, -10.65, -1.8], ["Mo", 8.5, -10.59, -4.09], ["Mo", 8.48, -10.63, -0.06], ["Mo", 6.34, -10.68, 1.86], ["Mo", 6.64, -14.63, 6.19], ["Mo", 8.66, -14.88, 4.25], ["Mo", 6.46, -8.65, -4.27], ["Mo", 4.41, -8.34, -1.91], ["Mo", 8.53, -12.77, 2.37], ["Mo", -0.05, -6.43, 4.37], ["Mo", 10.65, -12.78, 4.17], ["Mo", 8.55, -12.61, 6.01], ["Mo", -2.08, -10.63, 6.43], ["Mo", 0.02, -10.7, 4.47], ["Mo", 0.11, -10.64, 8.14], ["Mo", 8.82, -17.04, 6.45], ["Mo", -0.01, -8.71, 2.25], ["Mo", 2.14, -8.47, 0.21], ["Mo", 2.06, -8.55, 4.15], ["Mo", -0.03, -8.5, 6.28], ["Mo", -2.15, -6.4, -1.9], ["Mo", 2.24, -12.81, 8.96], ["Mo", 0.12, -6.38, -0.47], ["Mo", 8.28, -12.86, -1.83], ["Mo", 2.23, -10.44, 6.16], ["Mo", 4.22, -10.67, 4.17], ["Mo", 4.31, -10.55, 8.42], ["Mo", 2.23, -10.55, 10.36], ["Mo", 4.2, -8.52, 2.3], ["Mo", 6.33, -8.58, 0.01], ["Mo", 6.22, -8.68, 4.17], ["Mo", 4.2, -8.53, 6.05], ["Mo", 2.29, -6.22, -1.93], ["Mo", 6.26, -12.63, 8.28], ["Mo", 4.19, -6.33, -0.09], ["Mo", 2.3, -6.37, 2.16], ["Mo", 6.46, -10.46, 6.15], ["Mo", 8.48, -10.59, 4.09], ["Mo", 8.22, -10.56, 8.09], ["Mo", 4.3, -4.21, -2.18], ["Mo", 8.5, -8.49, 2.13], ["Mo", 10.6, -8.45, 0.3], ["Mo", 3.94, -19.13, -0.48], ["Mo", 1.82, -18.9, 1.83], ["Mo", 6.47, -6.37, -1.63], ["Mo", 8.74, -6.58, -3.91], ["Mo", 2.18, -17.0, -4.26], ["Mo", 6.39, -6.38, 1.55], ["Mo", 4.42, -21.37, 3.03], ["Mo", -4.17, -14.87, 3.98], ["Mo", 6.62, -21.27, 4.4], ["Mo", 2.01, -14.87, -6.17], ["Mo", 0.14, -4.05, 2.09], ["Mo", 2.16, -4.26, 0.24], ["Mo", 2.13, -4.26, 3.96], ["Mo", 10.55, -10.71, 2.1], ["Mo", 10.8, -14.85, 6.6], ["Mo", 2.19, -8.47, 8.47], ["Mo", 0.07, -2.2, 0.05], ["Mo", 8.51, -8.51, -2.07], ["Mo", 2.04, -6.34, 6.37], ["Mo", 4.03, -6.44, 4.19], ["Mo", 4.23, -6.33, 7.77], ["Mo", 2.06, -6.46, 10.62], ["Mo", 4.24, -4.26, 2.18], ["Mo", -0.01, -14.89, -4.23], ["Mo", -0.01, -14.79, 0.16], ["Mo", -2.22, -14.75, 2.03], ["Mo", 4.39, -8.67, 10.4], ["Mo", 6.33, -8.46, 8.37], ["Mo", -2.29, -12.76, -4.32], ["Mo", -4.23, -12.76, -2.05], ["Mo", 0.09, -16.86, 2.23], ["Mo", 2.22, -16.88, -0.09], ["Mo", 1.82, -16.78, 4.13], ["Mo", 0.05, -17.0, 6.44], ["Mo", 4.3, -16.97, -5.93], ["Mo", -4.18, -10.54, -3.94], ["Mo", -4.25, -10.63, -0.17], ["Mo", 4.16, -16.92, -2.1]]}, "notes_on_the_results": {"doubts": ["Even with no defects, the shaken crystal's atoms ended 0.11 Å (rms) from the sites that another functional gave, so the host is unstable, or its structure depends on the functional. Its own distortion is in these values and in the perfect crystal's.", "Even the perfect crystal changed its shape by 3% as it relaxed, from the one that another functional gave, and so may no longer have the named structure.", "A cell changed its shape by 3%, which a film's surroundings might not allow.", "A relaxation stopped early, with forces of up to 0.19 eV/Å and pressures of up to 0.2 GPa."]}, "run_times": ["relaxations with the learned potential PET-MAD, and not DFT, 4 runs (192 atoms): 38 to 63 s each on 4 vCPUs (AMD EPYC).", "PBEsol relaxation, in VASP, 11 runs (192 atoms): 1,692 to 8,082 s each on 32 vCPUs (AMD EPYC, Intel Xeon).", "r²SCAN single point with optical matrix elements, in VASP, 6 runs (192 atoms): 1,246 to 2,940 s each on 32 vCPUs (AMD EPYC).", "PBEsol single point with optical matrix elements, in VASP, 6 runs (192 atoms): 1,261 to 2,596 s each on 32 vCPUs (AMD EPYC, Intel Xeon).", "LDA single point with optical matrix elements, in VASP, 6 runs (192 atoms): 1,102 to 1,887 s each on 32 vCPUs (AMD EPYC, Intel Xeon)."]}